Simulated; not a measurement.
{"formula": "Nb6InSn", "space_group": "Amm2", "property": "plasma frequency and Fermi velocity", "method": {"name": "r²SCAN", "program": "The DFT code and BoltzTraP2 26.3.1", "known_error": "In our tests on 28 metals, its plasma frequencies missed the measured ones by 13% in the median and were mostly too high, most of all in the magnets Fe and FeSn, at 1.7 and 2.6 times the measured."}, "notes": ["BoltzTraP2 interpolated the bands from 594 irreducible k-points. The sums over the Fermi surface are at 300 K, without spin–orbit coupling. The plasma frequency is Drude's, unscreened. All electrons are taken to have one mean free path λ, which isn't calculated. Correlations that make electrons heavier are left out."], "values": {"plasma_frequency_eV": 2.97, "rms_fermi_velocity_1e5_m_per_s": 2.96, "resistivity_times_mean_free_path_1e-16_ohm_m2": 17.9, "lowest_plasma_frequency_eV": 2.34, "highest_plasma_frequency_eV": 3.57, "resistivity_times_mean_free_path_along_best_axis_1e-16_ohm_m2": 13.0, "resistivity_times_mean_free_path_along_worst_axis_1e-16_ohm_m2": 27.4}, "structure": {"cell": {"a": 4.817, "b": 6.348, "c": 9.809}, "sites": [["Nb", "2a", 0, 0, 0], ["Nb", "2b", 0.5, 0, 0.2649], ["Nb", "4d", 0, 0.2452, 0.2372], ["Nb", "4e", 0.5, 0.2475, 0.0292], ["In", "2a", 0, 0, 0.4819], ["Sn", "2b", 0.5, 0, 0.7844]], "relaxed_in": "r²SCAN", "starting_structure": "a calculated one from the Alexandria database"}, "ground_state": {"method": "r²SCAN", "program": "dft", "energy_above_hull_meV_per_atom": 21, "magnetic_order": "none"}, "notes_on_the_results": {"notes": ["The plasma frequency is 3.57 eV along a, 2.88 along b and 2.34 along c, with a root mean square of 2.97. On their own k-mesh, these sums have 0.72 states per eV and atom at the Fermi level.", "The resistivity times λ is 13.0 × 10⁻¹⁶ Ω m² along a, 18.7 along b and 27.4 along c, with a harmonic mean of 17.9."]}, "run_times": {"this_property": ["r²SCAN single point with band energies (8 atoms, 288 k-points, bands at 90 k-points): 41 s on 4 vCPUs (Intel Xeon).", "r²SCAN single point with band energies, 4 runs (8 atoms, 288 k-points): from 16 s (bands at 234 k-points) to 29 s (bands at 320 k-points) on 16 vCPUs (Intel Xeon), summing to 97 s.", "BoltzTraP2, band interpolation and Boltzmann transport, 3 runs (8 atoms, 5 bands): from 3 s (234 irreducible k-points) to 4 s (90 irreducible k-points) on 4 vCPUs (Intel Xeon), summing to 10 s.", "Together these used 29 vCPU-minutes."]}}